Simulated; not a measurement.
{"formula": "Ba3AsN", "space_group": "C2/m", "property": "surface energy and band edges", "of": {"face": "(1 1 0)", "termination": "BaAs, with 2 Ba at 1.05 Å beneath it as cut"}, "method": {"name": "r²SCAN+rVV10 on a slab, with HSE06 for the band edges that are marked so", "program": "dft", "known_error": "In our tests on ten faces, ionisation energies were on average 0.4 eV off in HSE06 and 0.8 in r²SCAN, and up to 1.1 and 1.7 too low (MgO), and seven faces' affinities 0.3 and 0.4 eV off on average, and up to 0.9 and 1.2; the surface energy is untested."}, "notes": ["The band edges are the crystal's own, and leave out the face's states in the gap.", "The slab is bare and stoichiometric. A learned potential (PET-OMat) chose its cut and starting positions, from which r²SCAN+rVV10 relaxed it, with its middle held. A reconstruction may have been missed.", "The remaining notes are on the crystal's structure and ground state.", "The gap in r²SCAN+rVV10 is typically 20 to 30% too narrow, by our tests."], "structure": {"cell": {"a": 12.582, "b": 7.268, "c": 6.623, "beta": 95.31}, "sites": [["Ba", "4i", 0.165, 0, 0.302], ["Ba", "8j", 0.0825, 0.2468, 0.7767], ["As", "4i", 0.335, 0, 0.7542], ["N", "2a", 0, 0, 0], ["N", "2c", 0, 0, 0.5]], "relaxed_in": "r²SCAN+rVV10", "starting_structure": "a calculated one from the Alexandria database", "slab": {"atoms": 40, "thickness_A": 25.1, "surface_cell": {"a": 6.62, "b": 7.27, "gamma": 85.4}}}, "values": {"surface_energy_J_per_m2": 0.53, "ionisation_energy_eV": 2.92, "electron_affinity_eV": 1.72, "ionisation_energy_hse06_eV": 3.02, "electron_affinity_hse06_eV": 1.44, "gap_at_face_eV": 0.9, "empty_surface_states_below_conduction_bottom_eV": 0.3, "tensile_surface_stress_averaged_over_directions_N_per_m": 0.0, "outer_atoms_move_out_from_slab_middle_A": {"Ba": -0.01, "As": -0.47}}, "ground_state": {"method": "r²SCAN+rVV10", "program": "dft", "energy_above_hull_meV_per_atom": 0, "magnetic_order": "none"}, "notes_on_the_results": {"notes": ["The cut breaks 12.5 Ba–As (3.61 to 3.68 Å) bonds per nm², besides 4.2 Ba–As (4.18 Å) contacts, for the two new faces together."]}, "run_times": {"this_property": ["The learned potential PET-OMat, first guess at the structure, which DFT may not use (10 atoms): 8 s on 4 vCPUs (Intel Xeon).", "The learned potential PET-OMat, screening and relaxations of candidate slabs, 4 runs (at most 128 atoms): from 44 s (1 face) to 5.8 min (12 faces) on 16 vCPUs (AMD EPYC), summing to 9.6 min.", "r²SCAN+rVV10 relaxation in a fixed cell, 4 runs (cell with vacuum): from 25 s (30 atoms, 9 k-points, 6 steps) to 78 s (40 atoms, 16 k-points, 6 steps) on 16 vCPUs (AMD EPYC), summing to 3.0 min.", "r²SCAN+rVV10 single point, 14 runs: from 10 s (30 atoms, 9 k-points, cell with vacuum) to 2.8 min (50 atoms, 48 k-points, cell with vacuum) on 16 vCPUs (AMD EPYC), summing to 9.9 min.", "r²SCAN+rVV10 single point, 4 runs (10 atoms): from 9 s (36 k-points) to 28 s (120 k-points) on 4 vCPUs (AMD EPYC), summing to 67 s.", "r²SCAN+rVV10 single point with band energies, 2 runs (40 atoms, 20 k-points, cell with vacuum): 59 s (bands at 16 k-points) and 77 s (bands at 20 k-points) on 16 vCPUs (AMD EPYC).", "r²SCAN+rVV10 single point with band energies, 2 runs (10 atoms, bands at 1 k-point): 8 s (36 k-points) and 9 s (50 k-points) on 4 vCPUs (AMD EPYC).", "HSE06 single point with band energies (10 atoms, 50 k-points, bands at 3 k-points): 18 s on 16 vCPUs (AMD EPYC).", "HSE06 single point, 2 runs (30 atoms, 9 k-points, cell with vacuum): 74 to 80 s each on 16 vCPUs (AMD EPYC).", "Together these used 7.5 vCPU-hours.", "These runs were for 5 cuts of its faces together."]}}